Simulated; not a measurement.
{"formula": "CuInSiS4", "space_group": "I-4", "property": "point defect", "of": {"defect": "Si vacancy"}, "method": {"name": "r²SCAN supercell at one k-point, searched from several starting structures in PBEsol, corrected for its size, and set against HSE06's band edges", "program": "VASP 6.6.1, with our DFT code for the band edges and the permittivity, and pydefect 0.10.1 for the correction"}, "notes": ["Charges from +2 to −4 were calculated, in a supercell of 56 atoms whose images lie 11.2 Å apart. There, at one mean-value k-point, away from Γ, VASP relaxed 29 defect structures with PBEsol, and then, with r²SCAN, the best at each charge that the defect held. A relaxation stops, often at its first step in the second functional, once it is predicted to gain under 4 meV more in the first or 8 meV in the second, and that gain is counted. One that runs out of steps may have up to 50 meV left. The size correction (after Kumagai and Oba) uses a static permittivity of 8.7 to 9.6 by axis.", "The remaining notes are on the crystal's structure and ground state.", "r²SCAN puts Cu's and Ag's filled d levels too high, so such a compound's gap is typically 0.6 to 1.1 eV too narrow, and can close."], "caution": "Some of these results are doubtful; see the notes after them.", "structure": {"cell": {"a": 5.597, "c": 9.74}, "sites": [["Cu", "2a", 0, 0, 0], ["In", "2b", 0, 0, 0.5], ["Si", "2c", 0, 0.5, 0.25], ["S", "8g", 0.2167, 0.2547, 0.1375]], "relaxed_in": "r²SCAN", "starting_structure": "a calculated one, made by putting other elements into a structure from the Materials Project or the Crystallography Open Database and relaxing it with the learned potential PET-OMat"}, "values": {"host_band_gap_eV": 2.72, "stable_charges": [2, 1, 0, -2], "further_charges_may_be_stable": true, "transition_levels": [{"charges": "+2/+1", "above_valence_band_eV": 0.23, "below_conduction_band_eV": 2.49}, {"charges": "+1/0", "above_valence_band_eV": 0.64, "below_conduction_band_eV": 2.08}, {"charges": "0/-2", "above_valence_band_eV": 1.82, "below_conduction_band_eV": 0.9}], "formation_energy_with_fermi_level_at_valence_band_top_eV": {"+2": 0.89, "+1": 1.12, "0": 1.75, "-1": 3.77, "-2": 5.4, "-3": 8.73, "-4": 11.19}, "formation_energy_with_fermi_level_in_mid_gap_eV": 1.75, "growth_for_these_energies": {"favours_the_defect": "most", "chemical_potentials_from_elements_at_0_K_eV": {"Si": -2.29}, "in_equilibrium_with": ["elemental S", "solid CuIn₅S₈ from the Materials Project", "solid Cu₃SiS₄ from Alexandria"]}, "opposite_growth": {"chemical_potentials_from_elements_at_0_K_eV": {"Si": -0.04}, "in_equilibrium_with": ["solid SiS₂ from the Materials Project", "solid Cu₄Si from our own calculations", "solid InS from the Materials Project"], "adds_to_formation_energy_eV": 2.25}, "unpaired_electrons": {"+2": 0, "+1": 1, "0": 0, "-2": 0}}, "ground_state": {"method": "r²SCAN", "program": "our DFT code", "energy_above_hull_meV_per_atom": 0, "magnetic_order": "none"}, "notes_on_the_results": {"notes": ["Aligned by the mean electrostatic potential, HSE06's valence-band top lies 0.70 eV below r²SCAN's, and its conduction-band bottom 0.15 eV above r²SCAN's, whose gap is 1.86 eV with the supercell's settings. Unless it is said below, a deep level stays put while those edges move, so its depth changes by that edge's shift.", "The level (0/−2) takes more than one electron at once (negative U), and there the charge −1 lies 0.19 eV higher.", "At a charge of −2, one In atom nearby moves 2.0 Å towards the site, and then has 5 S at 2.49 to 2.84 Å and 1 Cu at 3.02 Å, and two S have formed a bond of 2.10 Å. At a charge of 0, its 4 nearest S (at first 2.13 Å away) move about 0.35 Å inwards, and 4 atoms have between them formed 2 S–S bonds of 2.12 Å. At a charge of +1, with one unpaired electron and 73% of the atoms' spin on four Cu and three S, its 4 nearest S (at first 2.13 Å away) move about 0.35 Å inwards, and 4 atoms have between them formed 2 S–S bonds of 2.09 Å. At a charge of +2, one S atom nearby moves 2.0 Å, into the empty site, and then has 3 S at 2.07 to 2.12 Å.", "At a charge of −4 it or the atoms near it can rearrange, but the best such structure that was found misses being stable by 0.35 eV where it comes nearest: its 4 nearest S (at first 2.13 Å away) move about 0.25 Å outwards.", "At a charge of −2 the defect can capture a hole from the valence-band top, which frees 1.63 eV. Its luminescence isn't settled, since with the atoms held the charge of −1 didn't stay on the defect, so these numbers are only for information. The atoms then rearrange, by 24.1 amu^½ Å in mass-weighted distance, and give 0.44 eV to phonons, so the emission peaks at 1.19 eV. Of that relaxation, 0.08 eV is the correction for the cell's size, mostly for the ions' polarisation beyond it. The motion and its forces are only those within the cell. An atom moves by 1.5 Å or more, so that distance is too long if a like site lies nearer. By the forces that set off that motion, the phonons' mean energy is 11 meV, and so the Huang–Rhys factor is 40. That makes the band 0.16 eV wide at half its height in the cold, and 0.36 eV at 300 K. The two states' parabolas cross 0.80 eV up, which is the classical barrier to capture without light. Any error in HSE06's gap passes into these energies. This capture is at the level (−1/−2), 1.63 eV above the valence-band top and 1.08 eV below the conduction-band bottom. That isn't among the levels above, since the state at a charge of −1 misses being stable by 0.19 eV where it comes nearest. In that state, with one unpaired electron and 72% of the atoms' spin on two S, its 4 nearest S (at first 2.13 Å away) move by 0.2 to 0.4 Å inwards, and two S have formed a bond of 2.13 Å.", "At a charge of −2 or above, the vacancy's holes can bond the anions around it in many ways. So further starting structures brought those anions together, or moved one towards the empty site. The most promising new structures, if any, were also relaxed in r²SCAN, and count where it finds them clearly lower. A still lower one isn't ruled out. That near the valence-band top, and at so high a charge, (+2/+1) may not lie in the gap at all, given the error of the correction for the cell's size.", "With the Fermi level at the conduction-band bottom, In on Si's site and a distant vacancy of In together cost 2.3 eV less, so there this vacancy may turn into such a pair.", "With the Fermi level less than 0.02 eV below the conduction-band bottom its energy is below zero, so it would form until it had pushed the Fermi level back.", "The size correction reaches 3.9 eV, so the energy at a charge of −3 and −4 is less sure. The level (+2/+1) lies inside r²SCAN's own valence band, and would leave the gap if it moved with that edge to HSE06's. The level (+1/0) lies inside r²SCAN's own valence band, and would leave the gap if it moved with that edge to HSE06's. At a charge of +2 it has in effect become S on Si's site beside a vacancy of S. No barrier to that change was calculated, so a plain vacancy may persist, with other levels. Only the nearest neighbours are listed, so longer bonds may be left out. HSE06 often makes so wide a gap too narrow, by a few tenths of an eV or, in the widest, by over 2 eV, so levels may lie further from one edge or both than is given, and one just inside the true gap may be missed. The edges' error also passes into the formation energies of charged states, and of those with a shallow or localised carrier."], "on_the_method": {"known_error": "This sort of defect wasn't checked systematically, but donors' levels deeper than 0.1 eV were 0.4 eV from measured ones on average, and anion vacancies' 0.6 eV; formation energies were 0.5 eV off for Schottky and Frenkel pairs, nearly all in halides, and a like calculation of neutral oxygen vacancies was 0.8 eV off."}}, "run_times": {"this_property": ["Our DFT code, r²SCAN single point (7 atoms, 4×4×4 k-mesh): 5 s on 4 vCPUs (Intel Xeon 6975P-C).", "Our DFT code, HSE06 single point with band energies (7 atoms, 4×4×4 k-mesh, bands at 1 k-point): 21 s on 16 vCPUs (AMD EPYC).", "Our DFT code, r²SCAN single point with band energies (7 atoms, 128 k-points, bands at 4 k-points): 6 s on 4 vCPUs (Intel Xeon 6975P-C).", "Our DFT code, r²SCAN DFPT Γ-point phonons, permittivity and Born charges with their ground state (7 atoms, 5×5×5 k-mesh, further k-points of its own for the field's response): 25 s on 16 vCPUs (AMD EPYC).", "pydefect, finite-size charge corrections, 38 runs: 2 to 5 s each on 4 vCPUs, summing to 1.7 min.", "Its runs, timed or not, include those on the perfect crystal, and any on an element, but not those behind its hull of competing phases."]}}